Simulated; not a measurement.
{"formula": "PdGa", "space_group": "P2_13", "property": "relaxed structure and ground state", "method": {"name": "OFR2", "program": "VASP 6.6.1", "in_general": "The crystal is relaxed with density functional theory in VASP, a plane-wave PAW code, using OFR2, a meta-GGA functional that takes the density's Laplacian in place of the orbitals' kinetic energy, with spin. DFT starts from a learned potential's guess (PET-MAD or PET-OMat) where that lies near the starting structure, and from the starting structure too where the guess goes far. A few collinear magnetic orders are tried wherever a moment survives, and the relaxation keeps the starting symmetry unless such an order lowers it. All this is at 0 K, for perfectly ordered crystals, without zero-point energy, spin–orbit coupling, a Hubbard U or long-range dispersion forces. VASP gives the energies, forces and stresses, and our own optimiser moves the atoms and the cell, with the stress corrected for the finite cutoff. In our tests 14 of 17 magnets with up to four atoms gave a result, for 4 to 38 core-hours each, and most larger ones hadn't after three hours on 16 CPUs. Its stress missed its energy's slope by enough to move the volumes of elemental H, Mn and Fe by 4 to 5%, and its forces on Zr were noisy by up to 0.08 eV/Å. Two elements that it doesn't take here converged in it to energies that seem too low by over 0.1 eV per atom, and a compound could do the same.", "caveats": ["In our tests this functional took one or more elements, which it isn't run on, to energies that seem too low by over 0.1 eV per atom. A compound could do the same."]}, "structure": {"cell": {"a": 4.883}, "sites": [["Pd", "4a", 0.3576, 0.3576, 0.3576], ["Ga", "4a", 0.6571, 0.6571, 0.6571]], "relaxed_in": "OFR2", "starting_structure": "a measured one from the Crystallography Open Database", "before_relaxation": {"space_group": "P2_13", "cell": {"a": 4.897}, "sites": [["Pd", "4a", 0.3576, 0.3576, 0.3576], ["Ga", "4a", 0.657, 0.657, 0.657]]}}, "values": {"volume_Å3_per_atom": 14.56, "density_g_per_cm3": 10.05, "formation_energy_eV_per_atom": -0.647, "band_gap_eV": 0.0, "magnetic_order": "none"}, "measured": ["Measured at 295 K: a = 4.897 Å (Armbrüster et al., Zeitschrift für Kristallographie - New Crystal Structures 225, 617, 2010; COD 8103055). The relaxed volume is 0.9% smaller. In the measured cell, the relaxed fractional coordinates put every atom within 0.01 Å of its measured place."], "notes_on_the_results": {"notes": ["Relaxed PdGa: space group P2_13, 8 atoms in the primitive cell, 14.56 Å³ per atom, 10.05 g/cm³", "Neighbours: Pd has 7 Ga (1 at 2.53, 3 at 2.57 and 3 at 2.70 Å) and 6 Pd at 3.00 Å. Ga has 7 Pd (1 at 2.53, 3 at 2.57 and 3 at 2.70 Å) and 6 Ga at 3.02 Å.", "Formation energy: −0.647 eV per atom, from fcc Pd (space group Fm-3m, ferromagnetic in OFR2, unlike the real metal) and α-Ga (space group Cmce).", "Magnetism: no moments. No lower state came from starting with parallel spins.", "Band gap (OFR2): none, so it is a metal. Its electrons could fill whole bands, but these overlap the next by at least 1.48 eV. The density of states at the Fermi level, averaged over about 0.1 eV, is 0.26 per eV per atom."]}, "run_times": {"this_calculation": ["VASP, OFR2 single point, 4 runs (8 atoms): from 1.7 min (250 k-points, light settings) to 2.9 min (432 k-points) on 4 vCPUs, summing to 8.5 min.", "The learned potential PET-OMat, finite-difference Hessian to precondition DFT's relaxation (8 atoms): 11 s on 4 vCPUs (AMD EPYC).", "VASP, OFR2 relaxation (8 atoms, 250 k-points, 3 steps): 3.0 min on 16 vCPUs (AMD EPYC).", "VASP, OFR2 single point with band energies (8 atoms, 432 k-points, bands at 69 k-points): 2.8 min on 16 vCPUs (AMD EPYC).", "Together these used 2.1 vCPU-hours."]}}